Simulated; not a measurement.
{"stack": "SiO₂ on the polar faces of 4H-SiC (model 3)", "model": "The clean cell has 280 atoms and is 11.1 × 11.1 Å in the plane. It repeats 15 Å of 4H-SiC and 12 Å of amorphous SiO₂, with no vacuum. In the plane the 4H-SiC has r²SCAN's lattice constant (a = 3.078 Å). The film is one small, fully bonded network of about 2.2 g/cm³, which stands in for the glass. Interface 1 has 11 Si–O bonds to the film, with one C adatom on a hollow between three Si (the H3 site). Interface 2 has six C–Si and three C–O bonds to the film. The cell is one of 48 networks that were annealed by switching bonds under a model of springs, with eight H atoms on chosen sorts of site. The learned potential PET-MAD relaxed the lowest, and r²SCAN chose among eight for a low energy, a clean gap, a small field in the channel and a usual density. The cell was aged until 47 anneals and pushes with PET-MAD proposed nothing that r²SCAN put 0.01 eV lower. r²SCAN then relaxed its atoms and its period. A real interface has many local structures, and this is only one.", "method": "Plane-wave PAW DFT, with waves that fade out about a cutoff of 510 eV and end at 561, the one k-point (¼, ¼, ¼) and 0.01 eV of Gaussian smearing. The meta-GGA r²SCAN and the screened hybrid HSE06 each relaxed all the atoms, at a fixed lattice. A layer's band edges are calculated apart, in the same functional on a k-mesh, and lined up by the potential at its inner atoms. They are the bulk material's, and lack a thin layer's confinement, though a monolayer's are those of the lone sheet. A crystal's have r²SCAN's shift from spin–orbit coupling, which nothing else has, and a glass's lie in the tails of its bands. The edges of 4H-SiC are its own crystal's, unstrained, over the whole zone and with r²SCAN's shift from spin–orbit coupling. The edges of amorphous SiO₂ are the mean highest filled and lowest empty levels of 6 bulk cells of about 110 atoms, less any on an atom that lacks a bond. They lie in its bands' tails, lack spin–orbit coupling, and in HSE06 scatter by 0.03 and 0.02 eV. Learned potentials quenched those cells, which were picked from more for a low energy and a wide gap, and DFT relaxed them.", "known_errors": "Against 36 measured valence offsets at insulators, HSE06 was 0.73 eV off on average (36% of their size), mostly too low. That missed our marks, but beat predicting no change between like cases. Against 21 measured barriers for electrons, counted from either edge of the channel, HSE06 was 0.62 eV off on average (19% of their size). That missed our marks, but beat predicting no change between like cases. Laboratories differ by over 1 eV on several of these pairs, and many samples have an interlayer that these stacks lack. This stack's HSE06 barrier for holes from 4H-SiC into amorphous SiO₂, at its (0001) face, is 0.30 eV (11%) under the median of 4 laboratories' measurements, which span 1.1 eV. This stack's HSE06 barrier for electrons from the valence edge of 4H-SiC into amorphous SiO₂, at its (0001) face, is 1.05 eV (18%) under one laboratory's measurement. So small an interface with a glass has a dipole of its own: over the unstrained models of SiO₂ on Si(001), HSE06's barrier for holes runs from 3.4 to 4.1 eV, a range of 18%. G₀W₀'s edges aren't shown to be better than the hybrids'. It has no vertex terms or vibrations, its gap of Si is 1.41 eV, or 26% over the 1.12 measured at room temperature, and a start from r²SCAN made seven crystals' gaps 6 to 15% narrower.", "band_offsets": [{"at": "interface 1, the Si face, (0001), of 4H-SiC under SiO₂", "from": "4H-SiC", "into": "amorphous SiO₂", "barrier for holes, eV": {"HSE06": 2.53, "HISS": 2.89, "TASK": 2.32, "r²SCAN": 2.08}, "barrier for electrons, eV": {"HSE06": 1.81, "HISS": 1.98, "TASK": 3.22, "r²SCAN": 1.68}}, {"at": "interface 2, the C face, (000-1), of 4H-SiC under SiO₂", "from": "4H-SiC", "into": "amorphous SiO₂", "barrier for holes, eV": {"HSE06": 2.64, "HISS": 2.99, "TASK": 2.43, "r²SCAN": 2.21}, "barrier for electrons, eV": {"HSE06": 1.7, "HISS": 1.87, "TASK": 3.11, "r²SCAN": 1.55}}], "layers": [{"material": "4H-SiC", "heights_angstrom": [0.0, 14.6], "bulk_gap_eV": {"HSE06": 3.13, "HISS": 3.67, "TASK": 2.96, "r²SCAN": 2.6}, "the edges' shifts by G₀W₀ from HSE06, in the bulk crystal, eV": {"valence": -0.68, "conduction": -0.13}, "HSE06's slope of an electron's energy along z, eV/nm, by a fit that is drawn towards zero where the sites scatter": 0.15}, {"material": "amorphous SiO₂", "heights_angstrom": [14.6, 26.4], "bulk_gap_eV": {"HSE06": 7.47, "HISS": 8.54, "TASK": 8.5, "r²SCAN": 6.36}, "HSE06's slope of an electron's energy along z, eV/nm, by a fit that is drawn towards zero where the sites scatter": -0.28}], "this_cell's_own_gap_at_its_k_point_eV": {"HSE06": 3.84, "HISS": 4.38, "TASK": 3.59, "r²SCAN": 3.17}, "structure_in_HSE06": {"lattice_angstrom": [[11.097, 0.0, 0.0], [-0.427, 11.089, 0.0], [-0.277, 0.146, 26.374]], "symbols": ["C", "C", "C", "C", "C", "C", "C", "C", "C", "C", "C", "C", "C", "C", "C", "Si", "Si", "Si", "Si", "Si", "Si", "Si", "Si", "Si", "Si", "Si", "Si", "Si", "Si", "Si", "C", "C", "C", "C", "C", "C", "C", "C", "C", "C", "C", "C", "C", "C", "C", "Si", "Si", "Si", "Si", "Si", "Si", "Si", "Si", "Si", "Si", "Si", "Si", "Si", "Si", "Si", "C", "C", "C", "C", "C", "C", "C", "C", "C", "C", "C", "C", "C", "C", "C", "Si", "Si", "Si", "Si", "Si", "Si", "Si", "Si", "Si", "Si", "Si", "Si", "Si", "Si", "Si", "C", "C", "C", "C", "C", "C", "C", "C", "C", "C", "C", "C", "C", "C", "C", "Si", "Si", "Si", "Si", "Si", "Si", "Si", "Si", "Si", "Si", "Si", "Si", "Si", "Si", "Si", "C", "C", "C", "C", "C", "C", "C", "C", "C", "C", "C", "C", "C", "C", "C", "Si", "Si", "Si", "Si", "Si", "Si", "Si", "Si", "Si", "Si", "Si", "Si", "Si", "Si", "Si", "C", "C", "C", "C", "C", "C", "C", "C", "C", "C", "C", "C", "C", "C", "C", "Si", "Si", "Si", "Si", "Si", "Si", "Si", "Si", "Si", "Si", "Si", "Si", "Si", "Si", "Si", "C", "H", "H", "H", "H", "H", "H", "H", "H", "Si", "Si", "Si", "Si", "Si", "Si", "Si", "Si", "Si", "Si", "Si", "Si", "Si", "Si", "Si", "Si", "Si", "Si", "Si", "Si", "Si", "Si", "Si", "Si", "Si", "Si", "Si", "Si", "Si", "O", "O", "O", "O", "O", "O", "O", "O", "O", "O", "O", "O", "O", "O", "O", "O", "O", "O", "O", "O", "O", "O", "O", "O", "O", "O", "O", "O", "O", "O", "O", "O", "O", "O", "O", "O", "O", "O", "O", "O", "O", "O", "O", "O", "O", "O", "O", "O", "O", "O", "O", "O", "O", "O", "O", "O", "O", "O", "O", "O", "O", "O"], "positions_angstrom": [[0.03, 0.06, 0.76], [1.95, 2.18, 0.76], [1.15, 5.22, 0.75], [0.33, 8.17, 0.8], [5.02, 1.53, 0.71], [8.03, 0.79, 0.68], [4.11, 4.5, 0.61], [3.27, 7.49, 0.59], [7.13, 3.77, 0.68], [6.31, 6.71, 0.77], [2.41, 10.41, 0.84], [5.5, 9.65, 0.69], [10.12, 3.01, 0.74], [9.29, 5.97, 0.8], [8.51, 8.98, 0.82], [1.62, 0.55, 1.63], [0.72, 3.5, 1.35], [-0.11, 6.46, 1.38], [3.71, 2.75, 1.24], [2.86, 5.74, 1.27], [2.03, 8.66, 1.38], [6.73, 2.03, 1.32], [5.84, 4.98, 1.31], [9.77, 1.27, 1.28], [8.84, 4.24, 1.33], [5.01, 7.94, 1.31], [4.18, 10.89, 1.29], [8.02, 7.21, 1.36], [7.17, 10.18, 1.37], [10.23, 9.45, 1.41], [1.61, 0.54, 3.42], [0.74, 3.5, 3.24], [-0.1, 6.46, 3.26], [3.72, 2.76, 3.17], [2.88, 5.73, 3.18], [2.04, 8.67, 3.26], [6.72, 2.02, 3.2], [5.85, 4.98, 3.2], [9.73, 1.28, 3.21], [8.85, 4.24, 3.22], [5.0, 7.94, 3.2], [4.16, 10.89, 3.2], [8.01, 7.22, 3.24], [7.16, 10.16, 3.24], [10.17, 9.43, 3.29], [0.31, 1.79, 3.91], [3.34, 1.05, 3.89], [2.46, 4.0, 3.83], [6.3, 0.3, 3.85], [5.43, 3.26, 3.82], [1.61, 6.94, 3.87], [0.76, 9.89, 3.95], [4.58, 6.22, 3.83], [3.74, 9.17, 3.86], [8.44, 2.51, 3.84], [7.57, 5.48, 3.84], [6.72, 8.43, 3.85], [10.56, 4.74, 3.86], [9.72, 7.7, 3.88], [8.88, 10.65, 3.88], [0.32, 1.79, 5.79], [3.33, 1.05, 5.77], [2.46, 4.0, 5.73], [6.3, 0.29, 5.74], [5.44, 3.26, 5.72], [1.61, 6.95, 5.76], [0.76, 9.9, 5.82], [4.58, 6.22, 5.73], [3.74, 9.17, 5.76], [8.44, 2.51, 5.74], [7.58, 5.48, 5.73], [6.72, 8.43, 5.74], [10.57, 4.74, 5.76], [9.72, 7.7, 5.77], [8.87, 10.65, 5.77], [1.61, 0.55, 6.4], [0.76, 3.51, 6.38], [-0.1, 6.46, 6.39], [3.74, 2.77, 6.37], [2.89, 5.72, 6.37], [2.04, 8.67, 6.41], [6.72, 2.02, 6.35], [5.86, 4.98, 6.35], [9.71, 1.28, 6.38], [8.86, 4.24, 6.36], [5.01, 7.94, 6.37], [4.17, 10.89, 6.38], [8.01, 7.2, 6.37], [7.15, 10.15, 6.37], [10.14, 9.41, 6.41], [1.6, 0.55, 8.3], [0.76, 3.51, 8.27], [-0.09, 6.48, 8.28], [3.73, 2.77, 8.25], [2.88, 5.72, 8.26], [2.04, 8.67, 8.3], [6.72, 2.02, 8.23], [5.86, 4.98, 8.23], [9.72, 1.28, 8.26], [8.87, 4.25, 8.24], [5.01, 7.93, 8.26], [4.16, 10.89, 8.26], [8.01, 7.2, 8.25], [7.16, 10.14, 8.26], [10.14, 9.42, 8.3], [10.99, 0.06, 8.93], [2.04, 2.28, 8.92], [1.18, 5.24, 8.91], [0.33, 8.2, 8.94], [5.0, 1.54, 8.87], [8.01, 0.78, 8.86], [4.15, 4.49, 8.88], [3.31, 7.44, 8.92], [7.16, 3.75, 8.83], [6.31, 6.71, 8.86], [2.46, 10.4, 8.92], [5.44, 9.66, 8.88], [10.15, 3.0, 8.87], [9.3, 5.98, 8.88], [8.44, 8.91, 8.92], [10.98, 0.07, 10.84], [2.04, 2.29, 10.82], [1.18, 5.24, 10.81], [0.34, 8.21, 10.86], [4.99, 1.54, 10.75], [8.0, 0.77, 10.73], [4.14, 4.49, 10.78], [3.3, 7.43, 10.83], [7.16, 3.76, 10.69], [6.32, 6.72, 10.74], [2.45, 10.41, 10.81], [5.44, 9.65, 10.76], [10.15, 2.99, 10.75], [9.32, 5.98, 10.76], [8.45, 8.9, 10.83], [1.61, 0.56, 11.43], [0.74, 3.52, 11.4], [-0.09, 6.48, 11.46], [3.76, 2.78, 11.46], [2.87, 5.7, 11.47], [2.05, 8.7, 11.49], [6.72, 2.02, 11.27], [5.87, 4.99, 11.3], [9.66, 1.29, 11.42], [8.88, 4.25, 11.3], [5.02, 7.92, 11.38], [4.17, 10.89, 11.39], [8.02, 7.16, 11.43], [7.15, 10.14, 11.38], [10.15, 9.44, 11.51], [1.61, 0.6, 13.31], [0.71, 3.53, 13.28], [-0.06, 6.49, 13.38], [3.8, 2.79, 13.44], [2.86, 5.68, 13.43], [2.08, 8.73, 13.42], [6.72, 2.0, 13.08], [5.86, 4.99, 13.11], [9.61, 1.31, 13.34], [8.91, 4.26, 13.12], [5.03, 7.88, 13.26], [4.19, 10.89, 13.27], [8.03, 7.11, 13.35], [7.14, 10.11, 13.25], [10.16, 9.47, 13.47], [0.24, 1.8, 13.83], [3.36, 1.03, 13.91], [2.39, 3.92, 14.03], [6.33, 0.34, 13.76], [5.65, 3.31, 13.87], [1.65, 7.0, 14.03], [0.81, 10.0, 14.06], [4.63, 6.14, 13.85], [3.86, 9.17, 13.95], [8.28, 2.66, 13.84], [7.54, 5.27, 13.86], [6.74, 8.35, 13.83], [10.51, 4.77, 13.88], [9.71, 7.69, 14.0], [8.78, 10.67, 13.99], [7.16, 3.73, 15.09], [7.17, 3.73, 16.17], [9.69, 7.66, 15.48], [5.03, 1.51, -0.39], [0.33, 8.19, -0.3], [6.33, 6.71, -0.33], [10.16, 3.04, -0.36], [9.32, 5.99, -0.29], [1.09, 5.21, -0.34], [5.73, 4.1, 19.19], [10.52, 4.89, 17.1], [4.78, 8.94, 21.03], [9.06, 1.68, 21.38], [1.01, 2.66, 16.51], [7.61, 1.66, 18.95], [3.17, 7.73, 25.06], [0.82, 0.4, 25.58], [2.39, 0.18, 16.58], [3.91, 4.82, 25.12], [9.5, 11.06, 23.46], [8.07, 8.73, 24.44], [5.39, 9.68, 25.21], [7.11, 11.1, 16.44], [10.36, 4.49, 21.82], [6.78, 6.56, 20.77], [2.31, 4.26, 22.62], [8.25, 5.99, 23.43], [5.56, 8.74, 16.48], [9.63, 6.28, 19.44], [6.75, 3.88, 25.21], [4.71, 6.05, 17.06], [2.48, 7.28, 22.3], [6.28, 0.6, 21.29], [2.58, 10.54, 19.42], [7.59, 0.99, 25.2], [3.85, 2.18, 20.75], [1.86, 6.77, 17.22], [0.92, 8.22, 19.72], [1.17, 9.83, 19.83], [2.71, 4.19, 24.2], [8.46, 10.68, 15.62], [8.55, 9.41, 25.81], [3.42, 0.85, 15.53], [9.44, 3.17, 21.81], [4.48, 3.17, 19.62], [3.97, 9.1, 24.7], [10.52, 7.65, 19.43], [7.74, 4.92, 24.5], [5.22, 7.53, 17.49], [5.88, 7.87, 20.51], [0.59, 5.88, 17.49], [3.84, 9.63, 19.91], [1.01, 10.25, 15.7], [5.59, 10.16, 21.74], [1.36, 1.97, 25.73], [2.03, 7.6, 23.86], [8.76, 9.63, 23.28], [3.07, 0.94, 20.06], [2.94, 3.06, 21.75], [3.82, 8.14, 22.04], [7.61, 1.24, 21.97], [2.8, 5.71, 22.1], [2.71, 10.54, 17.81], [0.71, 4.15, 22.43], [6.46, 8.63, 24.54], [8.18, 6.7, 20.0], [6.0, 5.22, 20.32], [0.0, 3.44, 17.5], [6.54, 0.68, 19.68], [9.0, 1.59, 19.77], [9.02, 0.82, 24.47], [10.12, 0.64, 22.01], [2.05, 3.64, 15.66], [4.86, 5.94, 15.46], [1.74, 10.56, 25.81], [9.64, 5.53, 22.8], [5.5, 4.86, 17.78], [-0.13, 11.05, 24.13], [1.83, 7.86, 18.41], [6.71, 8.25, 15.45], [0.09, 1.88, 15.44], [10.41, 5.19, 20.37], [5.27, 4.12, 24.63], [1.77, 7.21, 15.67], [1.7, 1.46, 17.32], [8.66, 7.27, 24.3], [5.03, 1.54, 21.66], [7.12, 6.38, 22.35], [3.18, 5.89, 17.48], [1.37, 7.63, 21.17], [10.21, 4.84, 15.51], [5.95, 11.11, 24.69], [9.33, 5.5, 18.02], [7.15, 2.43, 24.68], [7.04, 3.17, 18.99], [4.24, 9.14, 15.58], [7.91, 1.19, 17.46], [6.46, 0.56, 15.38], [6.31, 9.95, 17.26], [4.08, 6.4, 24.77]]}, "run_times": ["r²SCAN relaxation (280 atoms): 40 s on 16 vCPUs (AMD EPYC).", "r²SCAN single point with a search for lower states in the DFT code (280 atoms): 90 s on 16 vCPUs (AMD EPYC).", "HSE06 relaxation (280 atoms): 263 s on 16 vCPUs (AMD EPYC).", "HSE06 single point with a search for lower states in the DFT code (280 atoms): 31 s on one H200.", "HISS single point with a search for lower states in the DFT code (280 atoms): 70 s on one H200.", "TASK single point with a search for lower states in the DFT code (280 atoms): 89 s on 16 vCPUs (AMD EPYC)."]}